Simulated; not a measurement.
{"material": "amorphous Hf₀.₆Al₀.₄O₁.₈ on AlGaAs₂", "family": "amorphous insulators on silicon, germanium and other cubic channels", "design": {"channel": "AlGaAs2", "host": "Hf", "guest": "Al", "share": 0.4, "nitrogen": 0}, "what": "one periodic stack of amorphous Hf₀.₆Al₀.₄O₁.₈ and AlGaAs₂(001), with two interfaces", "formula": "Al44Ga24Hf30As40O102", "method": "A stack is periodic, with two abrupt interfaces on AlGaAs₂(001), and has no native oxide, interlayer, hydrogen or fixed charge. Both of the channel's faces end in Al and Ga. The insulator has just enough extra anions to take the electrons of the faces' cut bonds. The channel is an unstrained, ordered cell of eight atoms, and not a random alloy. The insulator was melted and quenched between the faces by the learned potential PET-MAD, with every mass set to 25 u, under restraints that keep the channel whole, its back bonds free of anions, the anions apart and the film unpolarised. Then r²SCAN relaxed it for up to about eight steps at one k-point, with the channel's inner planes held, and lined up the two sides by the potentials at their atoms. The insulator's edges are medians over 6 cells of the glass alone, which PET-MAD quenched and r²SCAN relaxed. They are from PBE0 with 1/ε∞ of exact exchange, in one snapshot of PET-MAD's zero-point and 300 K vibrations. The channel's edges are HSE06's at r²SCAN's lattice, with the valence edge raised as spin–orbit coupling raises r²SCAN's. The code is our DFT code, but for the channel's lattice and spin–orbit shift and the glass's ε∞, which are VASP's.", "check_against_measurements": {"summary": "This method failed its check, against internal photoemission from one group on 12 channels and photoemission from seven groups on silicon. Between channels, a change in the insulator's conduction edge over the channel's valence edge was 0.68 eV off (root mean square), where 0.5 was allowed and predicting no change gives 0.70. A change of insulator was 0.69 eV off for electrons, against 0.64, and 0.87 for holes, against 0.92. Without silica, both were about twice as far off as predicting no change. Against internal photoemission, the conduction edges of insulators other than silica lay 0.5 eV too low on silicon, on average, and 0.5 eV too high on germanium. Barriers for holes were 0.7 eV too high on average, and Al₂O₃'s and HfO₂'s on silicon 0.9 to 2.3 eV too high. Nine of the alloy channels weren't compared, SiGe among them. The channel's gap, which the barrier for electrons subtracts, is unchecked, as are the density, the permittivity and the bonds.", "properties": {}}, "caveats": ["The potential feels no long-range field, and it sets where the ions near the interface end up, and so the interface's dipole. Melting eight pairs again in r²SCAN moved their mean barriers by up to 0.7 eV, and the standard errors leave that out.", "A stack has a gap if r²SCAN gives it over 0.3 eV at its one k-point. The others are averaged in, and the mean is unsound if they are the majority.", "By our own rule, a cell is partly crystallised if its cations' strongest Bragg peak is over half a perfect crystal's. Glassy ones have 0.15 to 0.4 of it, and some lie between.", "The hybrid's gaps of these glasses can miss those of real films by about 2 eV either way. Silica's is 9.9 eV against a measured 8.9 (Afanas'ev and Stesmans, 2000)."], "this_stack": {"electron_barrier_ev": 1.829, "hole_barrier_ev": 3.017, "r2scan_gap_at_one_k_point_ev": 1.609}, "mean_of_all_stacks": {"electron_barrier_ev": 1.613, "hole_barrier_ev": 3.233, "percent_with_a_gap": 100.0}, "partly_crystallised": false, "strongest_bragg_peak_of_the_cations": 0.196, "mean_atom_of_the_channel_faces": {"bonds_to_insulator_anions": 1.938, "bonds_to_insulator_cations": 0.062, "bonds_along_the_face": 0.0, "share_with_under_four_bonds": 0.062}, "largest_force_left_ev_angstrom": 0.11, "quench_ps": 13.8, "structure_from_learned_potential": {"lattice_angstrom": [[11.347, 0.0, 0.0], [0.0, 11.347, 0.0], [0.0, 0.0, 31.774]], "sites_fractional": [["Al", 0.0156, 0.0203, 0.4489], ["Ga", 0.2509, 0.2253, 0.4408], ["Al", 0.0272, 0.5015, 0.4497], ["Ga", 0.2236, 0.7186, 0.4423], ["Al", 0.5307, 0.0184, 0.4511], ["Ga", 0.7177, 0.2579, 0.4467], ["Al", 0.5291, 0.5305, 0.4523], ["Ga", 0.7482, 0.7321, 0.4518], ["As", 0.1376, 0.3743, 0.4011], ["As", 0.3889, 0.1126, 0.4006], ["As", 0.1156, 0.872, 0.4035], ["As", 0.3827, 0.6249, 0.4035], ["As", 0.6141, 0.388, 0.4006], ["As", 0.8686, 0.1328, 0.4075], ["As", 0.6311, 0.8715, 0.4052], ["As", 0.8797, 0.6135, 0.4058], ["Al", 0.9997, 0.2513, 0.3593], ["Ga", 0.2488, 0.9952, 0.358], ["Al", 0.9935, 0.745, 0.3585], ["Ga", 0.2569, 0.4998, 0.357], ["Al", 0.4987, 0.2504, 0.3566], ["Ga", 0.752, 0.9986, 0.3598], ["Al", 0.5029, 0.7556, 0.3585], ["Ga", 0.7537, 0.5015, 0.3577], ["As", 0.1246, 0.125, 0.3125], ["As", 0.3754, 0.375, 0.3125], ["As", 0.1246, 0.625, 0.3125], ["As", 0.3754, 0.875, 0.3125], ["As", 0.6246, 0.125, 0.3125], ["As", 0.8754, 0.375, 0.3125], ["As", 0.6246, 0.625, 0.3125], ["As", 0.8754, 0.875, 0.3125], ["Al", 0.0, 0.0, 0.2678], ["Ga", 0.25, 0.25, 0.2678], ["Al", 0.0, 0.5, 0.2678], ["Ga", 0.25, 0.75, 0.2678], ["Al", 0.5, 0.0, 0.2678], ["Ga", 0.75, 0.25, 0.2678], ["Al", 0.5, 0.5, 0.2678], ["Ga", 0.75, 0.75, 0.2678], ["As", 0.1246, 0.375, 0.2232], ["As", 0.3754, 0.125, 0.2232], ["As", 0.1246, 0.875, 0.2232], ["As", 0.3754, 0.625, 0.2232], ["As", 0.6246, 0.375, 0.2232], ["As", 0.8754, 0.125, 0.2232], ["As", 0.6246, 0.875, 0.2232], ["As", 0.8754, 0.625, 0.2232], ["Al", 0.0, 0.25, 0.1786], ["Ga", 0.25, 0.0, 0.1786], ["Al", 0.0, 0.75, 0.1786], ["Ga", 0.25, 0.5, 0.1786], ["Al", 0.5, 0.25, 0.1786], ["Ga", 0.75, 0.0, 0.1786], ["Al", 0.5, 0.75, 0.1786], ["Ga", 0.75, 0.5, 0.1786], ["As", 0.1246, 0.125, 0.1339], ["As", 0.3754, 0.375, 0.1339], ["As", 0.1246, 0.625, 0.1339], ["As", 0.3754, 0.875, 0.1339], ["As", 0.6246, 0.125, 0.1339], ["As", 0.8754, 0.375, 0.1339], ["As", 0.6246, 0.625, 0.1339], ["As", 0.8754, 0.875, 0.1339], ["Al", 0.9919, 0.0027, 0.0883], ["Ga", 0.2519, 0.2494, 0.0902], ["Al", 0.9947, 0.5009, 0.0882], ["Ga", 0.2518, 0.751, 0.0906], ["Al", 0.4972, 0.0016, 0.0886], ["Ga", 0.7438, 0.2573, 0.0877], ["Al", 0.4917, 0.5073, 0.0905], ["Ga", 0.7564, 0.7505, 0.0878], ["As", 0.1207, 0.3659, 0.044], ["As", 0.3742, 0.131, 0.0433], ["As", 0.1172, 0.8646, 0.0475], ["As", 0.3881, 0.6449, 0.0421], ["As", 0.6035, 0.3788, 0.0479], ["As", 0.8698, 0.1317, 0.0422], ["As", 0.6279, 0.8784, 0.0461], ["As", 0.8807, 0.6266, 0.0399], ["Al", 0.0216, 0.2151, 0.9962], ["Ga", 0.2295, 0.0091, 0.0094], ["Al", 0.0381, 0.7232, 0.9947], ["Ga", 0.2292, 0.5297, 0.0166], ["Al", 0.5141, 0.2429, 0.9955], ["Ga", 0.7161, 0.0286, 1.0], ["Al", 0.5455, 0.7545, 0.9913], ["Ga", 0.7135, 0.5201, 0.0061], ["O", 0.1517, 0.6229, 0.9748], ["Al", 0.1277, 0.3494, 0.672], ["O", 0.3503, 0.5446, 0.7518], ["O", 0.7319, 0.6607, 0.7757], ["O", 0.5249, 0.0271, 0.8101], ["O", 0.7273, 0.3292, 0.5027], ["Hf", 0.8477, 0.3779, 0.924], ["Hf", 0.3844, 0.3597, 0.8999], ["O", 0.7708, 0.0616, 0.5224], ["O", 0.8977, 0.5366, 0.7567], ["O", 0.5409, 0.1246, 0.6676], ["O", 0.0089, 0.8408, 0.8165], ["O", 0.715, 0.4243, 0.8027], ["O", 0.5888, 0.5658, 0.729], ["O", 0.1663, 0.9056, 0.8769], ["Hf", 0.8144, 0.2794, 0.8342], ["Hf", 0.0257, 0.1512, 0.7645], ["Hf", 0.6295, 0.2328, 0.7077], ["Hf", 0.4946, 0.2394, 0.616], ["O", 0.4568, 0.8528, 0.6415], ["O", 0.2933, 0.2241, 0.5011], ["O", 0.6262, 0.6331, 0.9794], ["O", 0.7331, 0.981, 0.6539], ["O", 0.7469, 0.3761, 0.7214], ["Hf", 0.6639, 0.1859, 0.5314], ["Al", 0.8001, 0.049, 0.9006], ["O", 0.4212, 0.9684, 0.7306], ["Hf", 0.1552, 0.0987, 0.5224], ["Hf", 0.9203, 0.7083, 0.7814], ["O", 0.3078, 0.0513, 0.6569], ["O", 0.2992, 0.8978, 0.8056], ["O", 0.6502, 0.6014, 0.4799], ["O", 0.6785, 0.0604, 0.7367], ["O", 0.5538, 0.5979, 0.574], ["Hf", 0.184, 0.634, 0.5347], ["O", 0.277, 0.2417, 0.8696], ["O", 0.7494, 0.9704, 0.946], ["Al", 0.966, 0.9796, 0.8345], ["O", 0.927, 0.786, 0.724], ["O", 0.5021, 0.29, 0.7506], ["O", 0.2895, 0.7433, 0.4959], ["Hf", 0.436, 0.468, 0.7066], ["Hf", 0.1759, 0.7717, 0.8296], ["O", 0.3095, 0.6691, 0.8506], ["O", 0.0923, 0.0812, 0.9823], ["O", 0.1183, 0.6145, 0.4707], ["O", 0.873, 0.4452, 0.6446], ["O", 0.7863, 0.8655, 0.8004], ["Hf", 0.4394, 0.6855, 0.6068], ["O", 0.8585, 0.6618, 0.8413], ["O", 0.1365, 0.1158, 0.4588], ["O", 0.1365, 0.429, 0.7689], ["Hf", 0.0854, 0.9626, 0.929], ["O", 0.1769, 0.9014, 0.7235], ["O", 0.116, 0.4565, 0.6311], ["Hf", 0.481, 0.207, 0.8036], ["Hf", 0.6546, 0.4979, 0.5365], ["O", 0.2781, 0.3905, 0.681], ["O", 0.0938, 0.677, 0.8813], ["Hf", 0.0222, 0.8651, 0.5999], ["Hf", 0.9432, 0.5526, 0.6059], ["O", 0.2113, 0.4278, 0.9139], ["Hf", 0.3241, 0.963, 0.6027], ["O", 0.0438, 0.5257, 0.5553], ["O", 0.0918, 0.2491, 0.555], ["Al", 0.3805, 0.8885, 0.9253], ["Al", 0.9923, 0.4164, 0.757], ["O", 0.0895, 0.0661, 0.8152], ["O", 0.3514, 0.3581, 0.5977], ["O", 0.9969, 0.3921, 0.4853], ["O", 0.2695, 0.9769, 0.5353], ["O", 0.7809, 0.2108, 0.6713], ["O", 0.6631, 0.1991, 0.814], ["O", 0.8647, 0.0942, 0.8193], ["O", 0.8755, 0.8889, 0.5728], ["O", 0.0063, 0.2957, 0.9491], ["Al", 0.0803, 0.3911, 0.5299], ["O", 0.3871, 0.9796, 0.8794], ["Al", 0.1982, 0.5608, 0.7527], ["O", 0.8202, 0.1996, 0.8968], ["O", 0.9049, 0.5483, 0.926], ["O", 0.6553, 0.8289, 0.7114], ["O", 0.1091, 0.6648, 0.7852], ["O", 0.1517, 0.6246, 0.7049], ["Al", 0.7707, 0.1133, 0.6269], ["O", 0.0038, 0.0, 0.5047], ["O", 0.6534, 0.1665, 0.5957], ["O", 0.5245, 0.8651, 0.9503], ["Al", 0.6088, 0.7169, 0.7462], ["O", 0.5381, 0.3461, 0.6685], ["O", 0.2594, 0.9418, 0.9557], ["O", 0.1188, 0.0364, 0.5908], ["O", 0.7688, 0.3946, 0.9757], ["O", 0.4741, 0.9304, 0.4886], ["O", 0.8265, 0.828, 0.486], ["O", 0.9217, 0.0489, 0.7357], ["O", 0.9346, 0.9691, 0.8895], ["Al", 0.7328, 0.504, 0.7547], ["O", 0.3543, 0.7354, 0.9236], ["O", 0.393, 0.8179, 0.5677], ["Hf", 0.2474, 0.0628, 0.8519], ["Al", 0.4564, 0.8922, 0.8246], ["Hf", 0.6871, 0.7381, 0.835], ["Al", 0.0407, 0.1733, 0.6011], ["Hf", 0.9128, 0.6978, 0.9], ["O", 0.4062, 0.532, 0.9052], ["O", 0.6105, 0.1357, 0.9841], ["Hf", 0.2309, 0.6104, 0.9127], ["O", 0.988, 0.7083, 0.6347], ["O", 0.4748, 0.4584, 0.4967], ["O", 0.5958, 0.1499, 0.4717], ["O", 0.1197, 0.1168, 0.8985], ["O", 0.969, 0.3524, 0.8662], ["Hf", 0.5358, 0.9529, 0.6859], ["O", 0.289, 0.5999, 0.5878], ["Hf", 0.0879, 0.7731, 0.6886], ["O", 0.323, 0.1214, 0.797], ["O", 0.5768, 0.5943, 0.8506], ["O", 0.2276, 0.4486, 0.5235], ["O", 0.1746, 0.1179, 0.7326], ["Al", 0.365, 0.8658, 0.5158], ["Hf", 0.7013, 0.0237, 0.7993], ["O", 0.1028, 0.7684, 0.5577], ["Al", 0.4508, 0.6631, 0.877], ["O", 0.7226, 0.3932, 0.8798], ["O", 0.8958, 0.1482, 0.6003], ["O", 0.9814, 0.9383, 0.664], ["O", 0.7969, 0.5356, 0.5671], ["O", 0.5289, 0.8064, 0.8693], ["O", 0.1841, 0.8616, 0.6404], ["Al", 0.6183, 0.4476, 0.8444], ["O", 0.4134, 0.1076, 0.5865], ["O", 0.9993, 0.3365, 0.7076], ["Al", 0.8593, 0.9369, 0.5216], ["O", 0.7418, 0.7639, 0.8987], ["Al", 0.2841, 0.9948, 0.7545], ["O", 0.9332, 0.2947, 0.7851], ["Al", 0.8544, 0.3429, 0.6825], ["Hf", 0.1052, 0.2926, 0.8956], ["Hf", 0.373, 0.3566, 0.5328], ["O", 0.4389, 0.2991, 0.9524], ["Al", 0.6448, 0.8835, 0.9119], ["O", 0.1018, 0.2047, 0.6511], ["Al", 0.2778, 0.4766, 0.628], ["Hf", 0.1483, 0.0339, 0.675], ["O", 0.4932, 0.3465, 0.8474], ["O", 0.0001, 0.8044, 0.9491], ["Hf", 0.8264, 0.9319, 0.7029], ["O", 0.6879, 0.9826, 0.8695], ["O", 0.5482, 0.3289, 0.5585], ["O", 0.4017, 0.568, 0.6552], ["O", 0.5454, 0.7892, 0.7916]]}, "structure_after_r2scan": {"lattice_angstrom": [[11.347, 0.0, 0.0], [0.0, 11.347, 0.0], [0.0, 0.0, 31.774]], "sites_fractional": [["Al", 0.0147, 0.0222, 0.4471], ["Ga", 0.2482, 0.228, 0.4405], ["Al", 0.0262, 0.5019, 0.4481], ["Ga", 0.2224, 0.7209, 0.4412], ["Al", 0.5272, 0.0207, 0.4501], ["Ga", 0.7177, 0.2587, 0.4458], ["Al", 0.5269, 0.5316, 0.4507], ["Ga", 0.7455, 0.732, 0.4507], ["As", 0.1377, 0.3755, 0.4001], ["As", 0.3863, 0.1153, 0.4004], ["As", 0.1164, 0.874, 0.4028], ["As", 0.3812, 0.6272, 0.4028], ["As", 0.614, 0.3887, 0.4001], ["As", 0.867, 0.134, 0.4066], ["As", 0.6298, 0.8729, 0.4049], ["As", 0.878, 0.6144, 0.4053], ["Al", 0.9997, 0.2515, 0.3589], ["Ga", 0.2492, 0.9961, 0.3577], ["Al", 0.9937, 0.7455, 0.3585], ["Ga", 0.2576, 0.5013, 0.3564], ["Al", 0.4987, 0.2509, 0.3566], ["Ga", 0.7513, 0.9984, 0.3593], ["Al", 0.5031, 0.7567, 0.3582], ["Ga", 0.7535, 0.5016, 0.3573], ["As", 0.1246, 0.125, 0.3125], ["As", 0.3754, 0.375, 0.3125], ["As", 0.1246, 0.625, 0.3125], ["As", 0.3754, 0.875, 0.3125], ["As", 0.6246, 0.125, 0.3125], ["As", 0.8754, 0.375, 0.3125], ["As", 0.6246, 0.625, 0.3125], ["As", 0.8754, 0.875, 0.3125], ["Al", 0.0, 0.0, 0.2678], ["Ga", 0.25, 0.25, 0.2678], ["Al", 0.0, 0.5, 0.2678], ["Ga", 0.25, 0.75, 0.2678], ["Al", 0.5, 0.0, 0.2678], ["Ga", 0.75, 0.25, 0.2678], ["Al", 0.5, 0.5, 0.2678], ["Ga", 0.75, 0.75, 0.2678], ["As", 0.1246, 0.375, 0.2232], ["As", 0.3754, 0.125, 0.2232], ["As", 0.1246, 0.875, 0.2232], ["As", 0.3754, 0.625, 0.2232], ["As", 0.6246, 0.375, 0.2232], ["As", 0.8754, 0.125, 0.2232], ["As", 0.6246, 0.875, 0.2232], ["As", 0.8754, 0.625, 0.2232], ["Al", 0.0, 0.25, 0.1786], ["Ga", 0.25, 0.0, 0.1786], ["Al", 0.0, 0.75, 0.1786], ["Ga", 0.25, 0.5, 0.1786], ["Al", 0.5, 0.25, 0.1786], ["Ga", 0.75, 0.0, 0.1786], ["Al", 0.5, 0.75, 0.1786], ["Ga", 0.75, 0.5, 0.1786], ["As", 0.1246, 0.125, 0.1339], ["As", 0.3754, 0.375, 0.1339], ["As", 0.1246, 0.625, 0.1339], ["As", 0.3754, 0.875, 0.1339], ["As", 0.6246, 0.125, 0.1339], ["As", 0.8754, 0.375, 0.1339], ["As", 0.6246, 0.625, 0.1339], ["As", 0.8754, 0.875, 0.1339], ["Al", 0.9931, 0.0013, 0.0879], ["Ga", 0.2521, 0.2492, 0.0902], ["Al", 0.9949, 0.501, 0.0879], ["Ga", 0.2509, 0.7509, 0.0902], ["Al", 0.4973, 0.0011, 0.0886], ["Ga", 0.7447, 0.2562, 0.0882], ["Al", 0.4924, 0.5064, 0.0903], ["Ga", 0.7567, 0.7497, 0.0878], ["As", 0.1203, 0.3646, 0.0434], ["As", 0.3748, 0.1303, 0.0429], ["As", 0.1169, 0.863, 0.0458], ["As", 0.388, 0.6445, 0.0412], ["As", 0.6042, 0.376, 0.0477], ["As", 0.869, 0.1299, 0.0416], ["As", 0.6269, 0.8768, 0.0457], ["As", 0.8798, 0.6251, 0.0388], ["Al", 0.0217, 0.2139, 0.9964], ["Ga", 0.2317, 0.0077, 0.0084], ["Al", 0.0369, 0.7203, 0.9934], ["Ga", 0.2309, 0.5265, 0.0152], ["Al", 0.5137, 0.2412, 0.9952], ["Ga", 0.7133, 0.0271, 0.9999], ["Al", 0.543, 0.7522, 0.9913], ["Ga", 0.7106, 0.519, 0.0052], ["O", 0.1518, 0.6211, 0.9735], ["Al", 0.1186, 0.3518, 0.6693], ["O", 0.3411, 0.5492, 0.7485], ["O", 0.724, 0.6577, 0.7746], ["O", 0.5239, 0.0216, 0.8092], ["O", 0.725, 0.3315, 0.5014], ["Hf", 0.8459, 0.3736, 0.9232], ["Hf", 0.3822, 0.3576, 0.9003], ["O", 0.77, 0.065, 0.5186], ["O", 0.8903, 0.5368, 0.7546], ["O", 0.5353, 0.1221, 0.6671], ["O", 0.0018, 0.8384, 0.8171], ["O", 0.7066, 0.4197, 0.8001], ["O", 0.5809, 0.5652, 0.7273], ["O", 0.1596, 0.9027, 0.8759], ["Hf", 0.8122, 0.2788, 0.8327], ["Hf", 0.0194, 0.1482, 0.7656], ["Hf", 0.6227, 0.2306, 0.7074], ["Hf", 0.4886, 0.2379, 0.6152], ["O", 0.4476, 0.8538, 0.6405], ["O", 0.2896, 0.2262, 0.5007], ["O", 0.626, 0.6333, 0.9782], ["O", 0.7263, 0.9789, 0.6524], ["O", 0.7385, 0.3772, 0.7187], ["Hf", 0.6625, 0.1872, 0.5297], ["Al", 0.7966, 0.0474, 0.9012], ["O", 0.4135, 0.9656, 0.7291], ["Hf", 0.1507, 0.1007, 0.5215], ["Hf", 0.9131, 0.7093, 0.7801], ["O", 0.2933, 0.0517, 0.6562], ["O", 0.2945, 0.8945, 0.8044], ["O", 0.6474, 0.6034, 0.478], ["O", 0.6832, 0.057, 0.7362], ["O", 0.548, 0.5999, 0.5719], ["Hf", 0.1789, 0.637, 0.533], ["O", 0.2787, 0.2371, 0.8696], ["O", 0.7463, 0.9674, 0.9457], ["Al", 0.9697, 0.9789, 0.8361], ["O", 0.9185, 0.7875, 0.7224], ["O", 0.5006, 0.2775, 0.7522], ["O", 0.2873, 0.7452, 0.4949], ["Hf", 0.4277, 0.4719, 0.7039], ["Hf", 0.1716, 0.7686, 0.8288], ["O", 0.3075, 0.6689, 0.8492], ["O", 0.0941, 0.0817, 0.9816], ["O", 0.1163, 0.6165, 0.4685], ["O", 0.864, 0.4427, 0.6405], ["O", 0.7797, 0.8597, 0.7977], ["Hf", 0.4347, 0.6875, 0.6051], ["O", 0.8543, 0.6572, 0.8397], ["O", 0.1338, 0.1185, 0.4574], ["O", 0.1289, 0.4309, 0.7664], ["Hf", 0.0851, 0.9601, 0.9297], ["O", 0.1685, 0.9007, 0.7226], ["O", 0.1089, 0.4565, 0.6274], ["Hf", 0.479, 0.2018, 0.8057], ["Hf", 0.6503, 0.4989, 0.5351], ["O", 0.269, 0.3937, 0.6782], ["O", 0.0919, 0.6714, 0.8793], ["Hf", 0.0126, 0.8666, 0.5981], ["Hf", 0.9392, 0.5527, 0.604], ["O", 0.2096, 0.4255, 0.9128], ["Hf", 0.3128, 0.9623, 0.6025], ["O", 0.0375, 0.5291, 0.5523], ["O", 0.0849, 0.2509, 0.5537], ["Al", 0.3809, 0.8845, 0.9246], ["Al", 0.985, 0.4166, 0.7543], ["O", 0.0914, 0.061, 0.8148], ["O", 0.3488, 0.3618, 0.5963], ["O", 0.9968, 0.3916, 0.4833], ["O", 0.2653, 0.9786, 0.5337], ["O", 0.7712, 0.2111, 0.669], ["O", 0.6627, 0.1934, 0.8148], ["O", 0.8699, 0.09, 0.8158], ["O", 0.8675, 0.8894, 0.5699], ["O", 0.003, 0.2913, 0.9486], ["Al", 0.0774, 0.3927, 0.5286], ["O", 0.3856, 0.9708, 0.8772], ["Al", 0.189, 0.563, 0.7503], ["O", 0.814, 0.1975, 0.8951], ["O", 0.9065, 0.5428, 0.9236], ["O", 0.6449, 0.8265, 0.7104], ["O", 0.1031, 0.6674, 0.7829], ["O", 0.1408, 0.6236, 0.7021], ["Al", 0.7627, 0.1116, 0.6253], ["O", 0.0014, 0.0014, 0.5024], ["O", 0.6443, 0.1607, 0.5937], ["O", 0.5238, 0.8625, 0.9499], ["Al", 0.6001, 0.7154, 0.7461], ["O", 0.5276, 0.343, 0.6689], ["O", 0.2607, 0.9421, 0.9541], ["O", 0.1091, 0.0372, 0.5877], ["O", 0.7596, 0.3947, 0.9726], ["O", 0.4716, 0.9315, 0.4875], ["O", 0.8277, 0.832, 0.4821], ["O", 0.925, 0.0535, 0.7304], ["O", 0.9331, 0.9728, 0.8902], ["Al", 0.7258, 0.503, 0.7531], ["O", 0.3523, 0.7327, 0.9226], ["O", 0.3876, 0.8197, 0.5666], ["Hf", 0.2458, 0.0598, 0.8518], ["Al", 0.4515, 0.8893, 0.8249], ["Hf", 0.6834, 0.7337, 0.8348], ["Al", 0.0323, 0.1738, 0.5994], ["Hf", 0.9126, 0.6924, 0.8983], ["O", 0.4036, 0.5298, 0.9039], ["O", 0.6118, 0.1365, 0.9822], ["Hf", 0.2286, 0.6076, 0.912], ["O", 0.9793, 0.7091, 0.6325], ["O", 0.4715, 0.4593, 0.4948], ["O", 0.5936, 0.1522, 0.4699], ["O", 0.1202, 0.1132, 0.8982], ["O", 0.9716, 0.3411, 0.8641], ["Hf", 0.5284, 0.9498, 0.6849], ["O", 0.284, 0.6025, 0.5862], ["Hf", 0.079, 0.7735, 0.6869], ["O", 0.3212, 0.1176, 0.7968], ["O", 0.5736, 0.5905, 0.8498], ["O", 0.2247, 0.4507, 0.5225], ["O", 0.1697, 0.1177, 0.7335], ["Al", 0.3618, 0.8684, 0.515], ["Hf", 0.7002, 0.0195, 0.7995], ["O", 0.0981, 0.7712, 0.5563], ["Al", 0.4479, 0.6605, 0.8763], ["O", 0.7283, 0.3957, 0.8768], ["O", 0.8868, 0.148, 0.598], ["O", 0.9732, 0.9385, 0.6616], ["O", 0.7931, 0.5381, 0.5644], ["O", 0.5288, 0.8024, 0.8694], ["O", 0.1744, 0.8627, 0.6389], ["Al", 0.6161, 0.4444, 0.8435], ["O", 0.4013, 0.1096, 0.5872], ["O", 0.9904, 0.3428, 0.7041], ["Al", 0.8574, 0.9394, 0.5188], ["O", 0.7422, 0.7603, 0.8978], ["Al", 0.2782, 0.9936, 0.7542], ["O", 0.9264, 0.2946, 0.7823], ["Al", 0.8452, 0.3437, 0.6797], ["Hf", 0.1046, 0.2881, 0.896], ["Hf", 0.3702, 0.3591, 0.5318], ["O", 0.4364, 0.299, 0.9528], ["Al", 0.6451, 0.8788, 0.9119], ["O", 0.0925, 0.2057, 0.6494], ["Al", 0.2715, 0.4782, 0.6258], ["Hf", 0.1355, 0.0357, 0.6762], ["O", 0.4935, 0.3431, 0.8485], ["O", 0.9994, 0.7997, 0.9472], ["Hf", 0.8185, 0.9345, 0.702], ["O", 0.689, 0.9778, 0.8687], ["O", 0.5458, 0.3303, 0.5576], ["O", 0.3965, 0.5704, 0.6532], ["O", 0.5385, 0.7851, 0.7919]]}, "definitions": "The barrier for holes is the channel's valence edge less the insulator's, and that for electrons is the insulator's conduction edge less the channel's. By our own rule, the glass's valence edge passes over one filled level for every 20 anions, which in oxides usually puts it 0.2 to 0.7 eV under the highest, and with nitrogen can put it further. Its conduction edge passes over up to as many empty levels that are spread over fewer than ten atoms.", "run_times": ["r²SCAN and HSE06 on the channel's crystal in our DFT code (8 atoms): 41 s on 16 vCPUs (AMD EPYC).", "melt, quench and vibrations of the glass with PET-MAD, 6 runs (112 atoms): 1,629 to 2,533 s each on 4 vCPUs (AMD EPYC).", "r²SCAN relaxation of the glass in our DFT code, 6 runs (112 atoms): 223 to 724 s each on 16 vCPUs (AMD EPYC, Intel Xeon).", "levels of the glass in our DFT code, once with HSE06 and twice with dielectric-dependent PBE0, 6 runs (112 atoms): 414 to 774 s each on 16 vCPUs (AMD EPYC, Intel Xeon).", "melt and quench of the insulator on the channel with PET-MAD, 10 runs (240 atoms): 598 to 1,535 s each on 16 vCPUs (AMD EPYC, Intel Xeon).", "r²SCAN relaxation of the stack in our DFT code, 10 runs (240 atoms): 207 to 866 s each on 16 vCPUs (AMD EPYC, Intel Xeon)."]}